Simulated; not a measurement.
{"formula": "CaY2Pt9", "space_group": "R-3m", "property": "orbital make-up of the electronic states", "method": {"name": "r²SCAN, with Löwdin's projections of the states", "program": "our DFT code", "known_error": "In our tests on 61 crystals, our DFT code and VASP agreed within 0.05 eV on a centre and 1 point on a share nine times in ten, but another choice of orbitals often changes a share by 10 to 60% of itself, and typically moves a centre by 0.1 eV, or by 0.3 for an early metal's d and 0.7 for a metal's p."}, "notes": ["Our DFT code projects the states on free atoms' orbitals, made orthogonal by Löwdin's method, and our own script averages over energy, so counts and shares are approximate.", "A shell's centre is the mean energy of the middle 80% of its filled states, over all its element's atoms, and its marks are the means around their 10% and 90% points. Its count includes its share of the bonds, so a formally empty shell has one too.", "Energies are from the Fermi level, and states are counted down to −12 eV, or −17 for Y 4d. A shell may have gaps between its marks, so its centre is a mean and needn't be a level. Weight in a distant band can pull a mark far out, and the centre too.", "Densities of states are of both spins, and are converged to about 5%, except beside narrow peaks and in dips. Those at the Fermi level are averaged over about 0.1 eV, so beside a steep edge they take in its tail.", "The rest of the states lies in shells that aren't named, such as most elements' outer s, or in no orbital, as between the atoms. Most metals' empty p shells aren't projected on, so their neighbours' counts and shares take in part of that weight.", "The empty d shell of Ca is projected on for the shares, and not for the counts.", "The d shells of Ca and Y are wide enough to take in part of the neighbours' states, so their weight in the filled states and at the Fermi level can be too high.", "These states are calculated without spin–orbit coupling, which would split Pt 5d."], "structure": {"cell": {"a": 5.385, "c": 26.368}, "sites": [["Ca", "3a", 0, 0, 0], ["Y", "6c", 0, 0, 0.1391], ["Pt", "3b", 0, 0, 0.5], ["Pt", "6c", 0, 0, 0.3327], ["Pt", "18h", 0.1643, 0.8357, 0.2481]], "relaxed_in": "r²SCAN", "starting_structure": "a calculated one from the Alexandria database"}, "values": {"filled_shells": {"Y 4d": {"electrons_per_atom": 2.0, "centre_eV": -3.4, "lower_mark_eV": -6.0, "upper_mark_eV": -0.9}, "Pt 5d": {"electrons_per_atom": 9.0, "centre_eV": -3.5, "lower_mark_eV": -5.8, "upper_mark_eV": -1.2}}, "states_at_the_fermi_level_per_eV_per_atom": 0.75, "mean_states_per_eV_per_atom_in_ranges_from_the_fermi_level": {"−1.5 to 0 eV": 0.8, "−0.3 to 0 eV": 0.63, "0 to 0.3 eV": 0.82, "0 to 1.5 eV": 0.51}, "shares_at_the_fermi_level_percent": {"Pt 5d": 63, "Y 4d": 11, "Ca 3d": 3, "the rest": 23}, "states_at_the_fermi_level_per_eV_per_atom_of_its_element": {"Ca 3d": 0.26, "Y 4d": 0.48, "Pt 5d": 0.63}}, "ground_state": {"method": "r²SCAN", "program": "our DFT code", "energy_above_hull_meV_per_atom": 46, "magnetic_order": "none"}, "notes_on_the_results": {"notes": ["Within 1.5 eV of the Fermi level the density of states, per eV and atom and averaged over about 0.1 eV, is highest (1.46) at −1.45 eV. Within 1.5 eV of the Fermi level it is lowest (0.29) at +0.50 eV."]}, "run_times": {"this_property": ["Our DFT code, r²SCAN single point with density of states, 2 runs (12 atoms, 8×8×8 k-mesh, 14×14×14 k-mesh for the density of states): 51 to 81 s each on 16 vCPUs (Intel Xeon).", "Of these, the runs added for the analysis of the shells (methods run: r²SCAN) used 22 vCPU-minutes.", "Of these, the runs added for the analysis of the Fermi level (methods run: r²SCAN) used 14 vCPU-minutes.", "A calculation may also rest on runs that weren't added for it."]}}